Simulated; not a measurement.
{"formula": "HfTaAl2", "space_group": "P4/mmm", "property": "relaxed structure and formation energy", "method": {"name": "r²SCAN", "program": "dft", "known_error": "On alloys and other crystals with few anions or none in our tests, it missed measured formation enthalpies by 0.05 eV per atom and volumes by 1.5% on average. Its competing phases and elements may have used any of our builds. Put on one zero, their energies agreed within 0.13 meV per atom in nine of ten, but about one magnetic run in fifty ended in another state."}, "notes": ["A learned potential took the relaxation's first steps, and DFT finished it. No distortion of lower symmetry was looked for, except any that an order of spins or orbitals brings, so the crystal may be unstable against one.", "The values with spin–orbit coupling rest on a further run, with no atom moved. All the others leave it out.", "The hull is built from a list of measured and predicted phases of these elements, in the same method. Most of those were relaxed by a learned potential and then loosely by DFT, which in a few left the potential's cell as it was.", "In our tests the cohesive energies of 22 transition metals missed by 0.4 eV per atom on average, and a compound carries its elements' errors in proportion.", "The states at the Fermi level are averaged over about 0.1 eV.", "The formation energy is relative to hcp Hf, bcc Ta and fcc Al.", "Our list of phases has no other structure of this formula, so none was compared."], "structure": {"cell": {"a": 4.11, "c": 4.143}, "sites": [["Hf", "1a", 0, 0, 0], ["Ta", "1c", 0.5, 0.5, 0], ["Al", "2e", 0, 0.5, 0.5]], "relaxed_in": "r²SCAN", "before_relaxation": {"source": "a calculated one from the Alexandria database", "space_group": "P4/mmm", "cell": {"a": 4.129, "c": 4.163}, "sites": [["Hf", "1a", 0, 0, 0], ["Ta", "1c", 0.5, 0.5, 0], ["Al", "2e", 0, 0.5, 0.5]]}}, "values": {"formation_energy_eV_per_atom": -0.319, "energy_above_hull_meV_per_atom": 106, "cohesive_energy_eV_per_atom": 5.7, "band_gap_eV": 0.0, "states_at_fermi_level_per_eV_per_atom": 0.52, "unenhanced_sommerfeld_coefficient_mJ_per_K2_per_mol_of_atoms": 1.23, "density_g_per_cm3": 9.81, "volume_Å3_per_atom": 17.5, "magnetic_order": "none", "formation_energy_with_spin_orbit_eV_per_atom": -0.319, "band_gap_with_spin_orbit_eV": 0.0, "states_at_fermi_level_with_spin_orbit_per_eV_per_atom": 0.54, "dimensions_of_bonding": 3, "is_polar": false, "nearest_neighbours_Å": {"Al–Al": 2.91, "Hf–Ta": 2.91}, "neighbours": {"Hf": "4 Ta at 2.91 Å and 8 Al at 2.92 Å [cuboctahedron]", "Ta": "4 Hf at 2.91 Å and 8 Al at 2.92 Å [cuboctahedron]", "Al": "4 Al at 2.91 Å, 4 Hf at 2.92 Å and 4 Ta at 2.92 Å [cuboctahedron]"}, "lowest_mixture_of_other_formulas": [{"formula": "Ta2Al", "space_group": "P4_2/mnm", "share_of_atoms": 0.375, "formation_energy_eV_per_atom": -0.302, "structure_is_from": "the Materials Project"}, {"formula": "Hf6Al7", "space_group": "R-3m", "share_of_atoms": 0.325, "formation_energy_eV_per_atom": -0.489, "structure_is_from": "Alexandria"}, {"formula": "HfAl2", "space_group": "P6_3/mmc", "share_of_atoms": 0.3, "formation_energy_eV_per_atom": -0.512, "structure_is_from": "the Materials Project"}], "energy_above_that_mixture_meV_per_atom": 106}, "notes_on_the_results": {"notes": ["No lower state came from starting with parallel or opposed spins."]}, "run_times": {"relaxation_and_ground_state": ["The learned potential PET-MAD, first guess at the structure, which DFT may not use (4 atoms): 12 s on 4 vCPUs (Intel Xeon).", "r²SCAN single point, 9 runs: from 4 s (4 atoms, 432 k-points, light settings) to 27 s (8 atoms, 216 k-points, spin-polarised, light settings) on 4 vCPUs, summing to 2.1 min.", "r²SCAN relaxation (4 atoms, 588 k-points, 5 steps): 16 s on 4 vCPUs (Intel Xeon).", "r²SCAN relaxation (4 atoms, 2,816 k-points, 5 steps): 18 s on 16 vCPUs (Intel Xeon).", "r²SCAN single point with band energies (4 atoms, 588 k-points, bands at 283 k-points): 18 s on 4 vCPUs (Intel Xeon).", "r²SCAN single point with density of states (4 atoms, 2,000 k-points): 24 s on 4 vCPUs (Intel Xeon).", "r²SCAN+SOC single point with density of states (4 atoms, 2,000 k-points): 17 s on 16 vCPUs (Intel Xeon).", "Together these used 22 vCPU-minutes."]}}